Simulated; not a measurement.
{"formula": "Hf2Pd3Cu3", "space_group": "R32", "property": "electric field gradients and quadrupole couplings", "method": {"name": "r²SCAN", "program": "our DFT code", "known_error": "In our tests on 74 crystals, 83 quadrupole couplings of various elements lay typically 10% from the measured ones, and within 25% four times in five, though small ones can be far off."}, "notes": ["The gradients are for atoms at rest. Vzz is the tensor's principal value of largest size. A coupling is the size of eQVzz/h, for the isotope's tabulated quadrupole moment Q (Stone, IAEA, INDC(NDS)-0833, 2021).", "Spin–orbit coupling is left out, which can move the gradients at and beside Hf. In our tests it moved some heavy elements' by next to nothing, and Bi's in Bi₂Se₃ by over half.", "The gradient at Pd is what is left of large parts that cancel. In our repeats of gradients over 0.3 × 10²¹ V/m² that passed our other checks, our DFT code's and VASP's sizes differed by over a quarter at 3 of 36 sites of Pd and 12 of 55 of Pt."], "caution": "Some of these results are doubtful; see the notes after them.", "values": {"sites": {"Hf": {"Vzz_1e21_V_per_m2": 5.47, "asymmetry": 0.0, "isotope": "177Hf", "quadrupole_coupling_size_MHz": 446, "highest_NQR_line_MHz": 95.5}, "Pd": {"Vzz_1e21_V_per_m2": 5.08, "asymmetry": 0.5, "isotope": "105Pd", "quadrupole_coupling_size_MHz": 81.0, "highest_NQR_line_MHz": 23.3}, "Cu": {"Vzz_1e21_V_per_m2": -5.0, "asymmetry": 0.06, "Vzz_axis": "at 20° to its shortest bond (to Pd)", "isotope": "63Cu", "quadrupole_coupling_size_MHz": 26.6, "highest_NQR_line_MHz": 13.3}}}, "structure": {"cell": {"a": 7.183, "c": 8.1}, "sites": [["Hf", "6c", 0, 0, 0.2667], ["Pd", "9d", 0.7458, 0, 0], ["Cu", "9e", 0.2841, 0, 0.5]], "relaxed_in": "r²SCAN", "starting_structure": "a calculated one from the Alexandria database"}, "ground_state": {"method": "r²SCAN", "program": "our DFT code", "energy_above_hull_meV_per_atom": 50, "magnetic_order": "none"}, "notes_on_the_results": {"notes": ["Among the atoms of Cu, Vzz lies along 3 different directions.", "By Löwdin's projections, Cu's d orbitals hold 9.69 electrons, and dxy + dx²−y² − (dxz + dyz)/2 − dz² is −0.01, with z along the axis of Vzz. These counts move charge from anions to cations, so they compare only between sites with like neighbours, and to about 0.03 electron. A positive imbalance makes Vzz more positive, but uneven p orbitals, which aren't counted, often outweigh it.", "At Hf and Pd, a coarser mesh of k-points may change the gradient by up to a quarter, or by 0.04 × 10²¹ V/m² where it is small."]}, "run_times": {"this_property": ["Our DFT code, r²SCAN single point with electric field gradients, 2 runs (8 atoms): 23 s (1,800 k-points) and 49 s (3,456 k-points) on 16 vCPUs (AMD EPYC).", "Our DFT code, r²SCAN single point (8 atoms, 864 k-points): 49 s on 4 vCPUs (AMD EPYC).", "Together these used 22 vCPU-minutes."]}}